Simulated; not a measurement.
{"formula": "Y4IrTe2Se", "space_group": "P2/m", "property": "surface energy and work function", "of": {"face": "(1 0 -1)", "terminations": ["Y2IrTe, with Y at 2.77 Å beneath it as cut", "Y, with TeSe at 0.24 Å beneath it as cut"]}, "method": {"name": "r²SCAN+rVV10 on a slab", "program": "dft", "known_error": "In our r²SCAN tests on four faces of Fe and Ni, work functions were 0.25 to 1.0 eV too low, and Fe's mean surface energy matched measurement; other magnets' are untested."}, "notes": ["The slab was started in the crystal's magnetic order, and no other was tried at the face.", "The surface stress is rough: in our test on one face of a metal, it went from 0.8 to 1.9 N/m with the mesh and the thickness.", "The cut breaks 5.6 Y–Te (3.09 to 3.25 Å), 2.8 Y–Ir (2.77 Å) and 2.8 Y–Se (2.95 Å) bonds per nm², for the two new faces together.", "The slab's two sides differ, so its energy and stress are their means, and any pair of numbers is in the order of the terminations.", "The slab is bare and stoichiometric. A learned potential (PET-OMat) chose its cut and starting positions, from which r²SCAN+rVV10 relaxed it, with its middle held. A reconstruction may have been missed, and no other thickness was tried.", "The values leave out spin–orbit coupling."], "caution": "The crystal's structure or ground state is in some doubt; see the notes after the results.", "values": {"mean_surface_energy_J_per_m2": 0.8, "work_function_eV": [3.61, 2.89], "mean_tensile_surface_stress_averaged_over_directions_N_per_m": 1.3, "outer_atoms_move_out_from_slab_middle_A": [{"Y": -0.08, "Te": -0.01, "Ir": -0.08}, {"Y": -0.34}]}, "structure": {"cell": {"a": 7.352, "b": 4.13, "c": 7.463, "beta": 108.59}, "sites": [["Y", "2m", 0.2426, 0, 0.782], ["Y", "2n", 0.2191, 0.5, 0.2082], ["Ir", "1a", 0, 0, 0], ["Te", "1f", 0, 0.5, 0.5], ["Te", "1g", 0.5, 0, 0.5], ["Se", "1e", 0.5, 0.5, 0]], "relaxed_in": "r²SCAN+rVV10", "starting_structure": "a calculated one from the Alexandria database", "slab": {"atoms": 32, "thickness_A": 12.0, "surface_cell": {"a": 4.13, "b": 17.29, "gamma": 90.0}}}, "ground_state": {"method": "r²SCAN+rVV10", "program": "dft", "energy_above_hull_meV_per_atom": 30, "magnetic_order": "antiferromagnetic", "kind_of_order_is_decided_in_this_method": false}, "notes_on_the_results": {"notes": ["The remaining notes are on the crystal's structure and ground state.", "The magnetic order is undecided, since the lowest states are too close to rank with confidence. Only some starts reach its moments, and DFT often gives such a metal moments that the real one lacks, so this one's may not be real."]}, "run_times": {"this_property": ["The learned potential PET-OMat, first guess at the structure, which DFT may not use (16 atoms): 10 s on 4 vCPUs (AMD EPYC).", "The learned potential PET-OMat, screening and relaxations of candidate slabs, 3 runs (at most 96 atoms): from 41 s (1 face) to 4.2 min (13 faces) on 16 vCPUs (AMD EPYC), summing to 5.6 min.", "r²SCAN+rVV10 relaxation in a fixed cell, 4 runs (32 atoms, spin-polarised, cell with vacuum): from 1.9 min (27 k-points, 6 steps) to 10 min (25 k-points, 6 steps) on 16 vCPUs, summing to 20 min.", "r²SCAN+rVV10 single point, 7 runs (spin-polarised): from 1.9 min (16 atoms, 616 k-points) to 10 min (32 atoms, 56 k-points, cell with vacuum) on 16 vCPUs, summing to 36 min.", "Together these used 16 vCPU-hours.", "These runs were for 4 cuts of its faces together."]}}